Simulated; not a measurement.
{"formula": "Ti5NbC6", "space_group": "C2/m", "property": "electric field gradients and quadrupole couplings", "method": {"name": "r²SCAN", "program": "dft", "known_error": "In our tests on 74 crystals, 83 quadrupole couplings of various elements lay typically 10% from the measured ones, and within 25% four times in five, though small ones can be far off."}, "caution": "Some of these results are doubtful; see the notes after them.", "structure": {"cell": {"a": 5.335, "b": 9.239, "c": 5.334, "beta": 109.47}, "sites": [["Ti", "2a", 0, 0, 0], ["Ti", "4g", 0, 0.3326, 0], ["Ti", "4h", 0, 0.1665, 0.5], ["Nb", "2d", 0, 0.5, 0.5], ["C", "4i", 0.2479, 0, 0.7513], ["C", "8j", 0.2481, 0.1679, 0.2481]], "relaxed_in": "r²SCAN", "starting_structure": "a calculated one from the Alexandria database"}, "values": {"sites": null}, "ground_state": {"method": "r²SCAN", "program": "dft", "energy_above_hull_meV_per_atom": 0, "magnetic_order": "none"}, "notes_on_the_results": {"notes": ["The gradients are for atoms at rest. Vzz is the tensor's principal value of largest size, in 10²¹ V/m², and η its asymmetry. C_Q is the size of eQVzz/h, for ⁹³Nb, which has spin 9/2 and Q = −320 mb (Stone, IAEA, INDC(NDS)-0833, 2021). A site's number counts its element's sites in the structure's order. None is given as a value, since a gradient at Nb didn't settle.", "The gradient at Nb didn't settle, since its Vzz of about −0.18 changes by 0.05 on a coarser mesh of k-points.", "Vzz at other sites: Ti1 +0.49, Ti2 +0.29, Ti3 −0.28, C1 −0.23, C2 −0.25.", "At another element's site that isn't called unsure, a coarser mesh of k-points may change the gradient by up to a quarter, or by 0.04 × 10²¹ V/m² where it is small."]}, "run_times": {"this_property": ["r²SCAN single point with electric field gradients, 2 runs (12 atoms): 6 s (9×9×9 k-mesh) and 20 s (12×12×12 k-mesh) on 16 vCPUs (AMD EPYC)."]}}